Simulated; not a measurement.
{"formula": "Sr2Ge3O8", "space_group": "C2/m", "property": "band gap under pressure", "method": {"name": "r²SCAN, from cells of slightly less and more volume with the shape and atoms relaxed, at 0 K", "program": "dft", "known_error": "In our tests of r²SCAN on nine mostly stiff crystals without moments, the gap's dE/d ln V was on average 1.0 eV from the measured one and its dE/dP 7 meV per GPa, though a soft crystal's error per GPa can be many times that."}, "notes": ["The remaining notes are on the crystal's structure and ground state.", "The gap in r²SCAN is typically 20 to 30% too narrow, by our tests."], "caution": "Some of these results are doubtful; see the notes after them.", "values": {"gap_slope_with_pressure_meV_per_GPa": 47.5, "gap_slope_with_log_volume_eV": -6.41, "least_direct_gap_slope_with_log_volume_eV": -6.96, "hydrostatic_bulk_modulus_GPa": 135}, "structure": {"cell": {"a": 11.768, "b": 5.973, "c": 4.969, "beta": 109.83}, "sites": [["Sr", "4i", 0.2778, 0, 0.8312], ["Ge", "2a", 0, 0, 0], ["Ge", "4h", 0, 0.2639, 0.5], ["O", "4i", 0.0936, 0, 0.3969], ["O", "4i", 0.3983, 0, 0.5256], ["O", "8j", 0.0904, 0.218, 0.8828]], "relaxed_in": "r²SCAN", "starting_structure": "a calculated one from the Alexandria database"}, "ground_state": {"method": "r²SCAN", "program": "dft", "energy_above_hull_meV_per_atom": 51, "band_gap_eV": 3.51, "magnetic_order": "none"}, "notes_on_the_results": {"notes": ["With 2% less and more volume (steps of 0.02 in ln V), and the shape and atoms relaxed, the pressure changes by +2.83 and −2.57 GPa, which is a bulk modulus of 135 GPa. Each 1% of volume changes a by 0.45%, b by 0.38% and c by 0.21%, and the angles too.", "The r²SCAN gap changes by +131 meV when squeezed and by −126 meV when stretched, so dE/d ln V is −6.41 eV and dE/dP is 47.5 meV per GPa.", "The least direct gap changes by +142 meV when squeezed and by −137 meV when stretched, so its dE/d ln V is −6.96 eV and its dE/dP is 51.6 meV per GPa.", "A small strain leads to a lower energy, so the structure may be unstable, and these results are for it with its symmetry kept."]}, "run_times": {"this_property": ["r²SCAN relaxation in a fixed cell, 7 runs (13 atoms, 256 k-points): from 12 s (4 steps) to 22 s (5 steps) on 16 vCPUs (AMD EPYC), summing to 1.8 min.", "r²SCAN single point with band energies, 3 runs (13 atoms, 60 k-points, bands at 64 k-points): 14 s each on 4 vCPUs (AMD EPYC), summing to 42 s.", "Together these used 32 vCPU-minutes."]}}